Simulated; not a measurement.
{"formula": "Ga2AlSb3", "space_group": "I-4m2", "property": "point defect", "of": {"defect": "interstitial Sb"}, "method": {"name": "HSE06 supercell at one k-point, with the atoms held where r²SCAN+rVV10 left them after a search in PBEsol, and corrected for its size", "program": "VASP 6.6.1, with our DFT code for the band gap and the permittivities, and pydefect 0.10.1 for the correction", "known_error": "This sort of defect wasn't checked systematically, but donors' levels deeper than 0.1 eV were 0.3 eV from measured ones on average, and anion vacancies' 0.5 eV."}, "notes": ["Charges from +1 to −3 were calculated, in a supercell of 54 atoms whose images lie 13.0 Å apart. There, at one mean-value k-point, away from Γ, VASP relaxed 16 defect structures with PBEsol, and then, with r²SCAN+rVV10, the best at each charge that the defect held. A relaxation stops, often at its first step in the second functional, once it is predicted to gain under 4 meV more in the first or 8 meV in the second, and that gain is counted. One that runs out of steps may have up to 50 meV left. The size correction (after Kumagai and Oba) uses a static permittivity of 14.3 to 14.4 by axis.", "Each charge's spin was chosen at a k-point that splits degenerate levels, and in PBEsol unless another came close there, so a higher one may be the true one. Only its likeliest places were calculated, so a lower one may have been missed. Only the nearest neighbours are listed, so longer bonds may be left out.", "The remaining notes are on the crystal's structure and ground state.", "Without spin–orbit coupling, a narrow gap in r²SCAN+rVV10 of a compound of Sb, Te, Hg or Tl can be too wide as well as too narrow.", "With spin–orbit coupling a gap in r²SCAN+rVV10 is usually too narrow, so it needn't be nearer the real one than the gap without."], "caution": "Some of these results are doubtful; see the notes after them.", "values": {"host_band_gap_eV": 1.18}, "structure": {"cell": {"a": 4.329, "c": 18.37}, "sites": [["Ga", "4e", 0, 0, 0.3328], ["Al", "2a", 0, 0, 0], ["Sb", "2c", 0, 0.5, 0.25], ["Sb", "4f", 0, 0.5, 0.584]], "relaxed_in": "r²SCAN+rVV10", "starting_structure": "a guess, made by putting other elements into another crystal's structure, and relaxing or resizing it with learned potentials"}, "ground_state": {"method": "r²SCAN+rVV10", "program": "our DFT code", "energy_above_hull_meV_per_atom": 3, "magnetic_order": "none"}, "notes_on_the_results": {"notes": ["VASP then ran HSE06 on five of the defect's structures and on the perfect cell, with the atoms held. Those are the states that were stable in r²SCAN or might become so, and the hybrid hasn't tested any other charge. The valence-band top is the perfect cell's highest level, moved by r²SCAN's step from its k-point to the true top, and the gap of 1.2 eV is HSE06's by our DFT code. These values leave out spin–orbit coupling, which narrows the ground state's gap by 0.21 eV.", "The study in r²SCAN has these doubts. A separate search, for the crystal's doping limits, found this defect lower, with a formation energy at the valence-band top of 2.99 eV at a charge of +3 and 3.03 eV at +2. So which charges are stable isn't settled, nor is any level or energy that this undercuts. The hybrid ran only on its structures, so a level beside a charge of +3, +2, +1 and 0 isn't settled here either.", "As the Fermi level rises through the gap, the defect's charge seems to go from +1 to 0, then −1. (+1/0) isn't settled, and came out 0.14 eV above the valence-band top and 1.04 eV below the conduction-band bottom. (0/−1) isn't settled, and came out 0.88 eV above the valence-band top and 0.30 eV below the conduction-band bottom.", "Counting from the valence-band top, the study from r²SCAN+rVV10's energies, in the same gap, has (+1/0) at 0.01 eV; (0/−1) at 0.77 eV. Not all of that study's levels are settled.", "At a charge of −1, it has 2 Al at 2.50 to 2.76 Å, 1 Ga at 2.78 Å and 1 Sb at 2.88 Å, and one Sb atom has moved 1.5 Å away from it. At a charge of 0, with one unpaired electron and 58% of the atoms' spin on two Sb, it has 2 Al at 2.55 to 2.81 Å, 2 Sb at 2.82 to 3.09 Å and 1 Ga at 2.84 Å, and one Sb atom has moved 1.5 Å away from it. At a charge of +1, it has 3 Ga at 2.59 to 2.90 Å and 1 Sb at 2.76 Å, and one Sb atom has moved 1.6 Å away from it."]}, "run_times": {"this_property": ["Our DFT code, r²SCAN single point, 2 runs (6 atoms): 6 s (64 k-points) and 9 s (243 k-points) on 4 vCPUs (AMD EPYC).", "Our DFT code, r²SCAN single point with band energies, 3 runs (6 atoms, 147 k-points): from 7 s (bands at 4 k-points) to 14 s (bands at 92 k-points) on 4 vCPUs (AMD EPYC), summing to 29 s.", "Our DFT code, HSE06 single point with band energies (6 atoms, 147 k-points, bands at 3 k-points): 72 s on 16 vCPUs (AMD EPYC).", "Our DFT code, r²SCAN DFPT Γ-point phonons, permittivity and Born charges with their ground state (6 atoms, 147 k-points, 1,176-point k-mesh for the density and further k-points of its own for the field's response): 53 s on 16 vCPUs (AMD EPYC).", "pydefect, finite-size charge corrections, 22 runs: 2 to 3 s each on 4 vCPUs, summing to 45 s.", "Its runs, timed or not, include those on the perfect crystal, and the semilocal search for the defect's structures."]}}